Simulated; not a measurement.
{"formula": "Ba2CeAlS5", "space_group": "Cmc2_1", "property": "magnetic ordering temperature, exchange couplings and magnons", "method": {"name": "r²SCAN+rVV10 fit to collinear orders' energies, with a classical Monte Carlo", "program": "The DFT code and UppASD 6.0.2", "known_error": "Our tests had too few crystals with such spins to give its error."}, "notes": ["These values belong to the calculated collinear order, which may well not be the real one, and another order would have others.", "The couplings are from the energies of collinear orders, with the relaxed crystal held. 10 runs were made, in cells of up to 36 atoms. The k-meshes have 24 to 81 points.", "The Curie–Weiss temperature is much rougher than an ordering temperature, and can have the wrong sign where couplings compete.", "With the same couplings, quantum spins S would have mean-field and Curie–Weiss temperatures (S + 1)/S times as large as these classical ones.", "The remaining notes are on the crystal's structure and ground state.", "r²SCAN leaves the 4f electron of trivalent Ce at the Fermi level, which can make an insulator a metal. A partly filled 4f shell has several states in r²SCAN, and a calculation can end in one that is up to 0.1 eV per atom above the lowest.", "Beside the open 4f shell of trivalent Ce, Eu or Yb, the gap in r²SCAN+rVV10 usually opens at the 4f levels, and was 4 to 8 times too narrow in our tests on five oxides.", "r²SCAN+rVV10 can choose the wrong magnetic order, or give one to a crystal that really has none."], "caution": "Some of these results are doubtful; see the notes after them.", "structure": {"cell": {"a": 4.115, "b": 18.032, "c": 13.059}, "sites": [["Ba", "4a", 0, 0.1151, 0], ["Ba", "4a", 0, 0.1288, 0.3497], ["Ce", "4a", 0, 0.1993, 0.6523], ["Al", "4a", 0, 0.4476, 0.2646], ["S", "4a", 0, 0.0335, 0.6763], ["S", "4a", 0, 0.2957, 0.0083], ["S", "4a", 0, 0.3245, 0.3069], ["S", "4a", 0, 0.3495, 0.6728], ["S", "4a", 0, 0.4947, 0.9126]], "relaxed_in": "r²SCAN+rVV10", "starting_structure": "a calculated one from the Alexandria database"}, "values": {"neel_temperature_K": null}, "ground_state": {"method": "r²SCAN+rVV10", "program": "dft", "energy_above_hull_meV_per_atom": 37, "magnetic_order": "antiferromagnetic", "kind_of_order_is_decided_in_this_method": false}, "notes_on_the_results": {"notes": ["Those differ slightly, which adds to the error of any difference between the runs, and can by itself fail a check.", "Because of the f moments of Ce, none of the figures below is given as a value.", "They are fitted to E = −Σ J e·e over pairs of unit vectors, so a positive J favours parallel spins. There are 3 couplings, out to 9.2 Å, which take in those of longer bonds. The fit has no separate term for one bond within that reach, at 8.23 Å, so its coupling is either missing or taken in by others. The model lacks a coupling between spins two steps apart along a row of neighbours, at 8.2 Å, which no order in a merely doubled cell can show. The fit misses the energies by 0.00 meV per spin, where those energies span 0.41 meV per spin. The spins are Ce 1.0 μB, by the orders' net moments. Spin–orbit coupling is left out, and the functional describes the f moments of Ce badly, so what follows may be far from the truth.", "The chief couplings in meV, each with the first atom's number of such neighbours and how their spins lie: Ce–Ce −0.20 (2 at 4.12 Å, opposed), 0.00 (4 at 7.09 Å, half opposed), 0.00 (4 at 9.25 Å, half opposed).", "All of one atom's couplings add up to: Ce +0.39 meV. In such a sum each counts as positive where it favours this order. In the model, parallel spins lie 0.41 meV per spin above this order, with the structure held.", "This order isn't quite stable in the model, but cooling it in UppASD finds nothing that is lower by a thousandth of its energy.", "In a classical Monte Carlo (UppASD) it orders at 0.04 K, against 1.5 K in mean field. Its couplings of over a twentieth of the strongest join the spins only into chains. The Monte Carlo's figure then rests on what little holds the order together, and on the shape of the sample that was simulated, so it isn't given as a value. Whether and where the real crystal orders would also depend on quantum fluctuations and on the anisotropy, which is left out. The Curie–Weiss temperature is −1.6 K for these classical spins.", "Magnons, by UppASD's linear spin-wave theory without anisotropy: their band is 0.81 meV wide, and a softer mode lies below the long waves, so no speed is given for them.", "The remaining notes are on the crystal's structure and ground state.", "The magnetic order is undecided, since the lowest states are too close to rank with confidence.", "The gap depends on the order: in r²SCAN+rVV10 and on the same k-points, another state, with a net moment of 1.0 μB per formula unit, has a gap that is 0.08 eV narrower."]}, "run_times": {"this_property": ["r²SCAN+rVV10 single point, 3 runs (36 atoms, 24 k-points, spin-polarised): 38 s to 1.8 min each on 16 vCPUs (Intel Xeon), summing to 3.5 min.", "r²SCAN+rVV10 single point, 7 runs (spin-polarised): from 2.1 min (36 atoms, 24 k-points) to 7.2 min (36 atoms, 40 k-points) on 16 vCPUs (Intel Xeon), summing to 27 min.", "UppASD, classical Heisenberg Monte Carlo temperature scan with the model's ground state and spin waves (4 spins and 20 couplings per cell, supercells of some thousands of spins): 20 s on 16 vCPUs (Intel Xeon).", "Together these used 8.1 vCPU-hours."]}}